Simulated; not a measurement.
{"formula": "Ba3CaSn2O6", "space_group": "P-3m1", "property": "Seebeck coefficient against doping and temperature", "of": {"carriers": "holes"}, "method": {"name": "Boltzmann equation at a constant relaxation time, on r²SCAN's bands with spin–orbit coupling", "program": "The DFT code and BoltzTraP2 26.3.1", "known_error": "In our only tests with gaps over 1 eV in r²SCAN, on three oxides and TiCoSb, whose gaps reach 2.2 eV, it fell short of all 14 measured coefficients, typically by a third."}, "notes": ["BoltzTraP2 interpolated the bands from 85 k-points that symmetry leaves distinct, and misses further points near the edges by about 1 meV.", "Each mass is that of one parabolic band with as many holes and the same conductivity or Seebeck coefficient.", "The values without an axis are for grains of all orientations side by side.", "While one sign of carrier conducts, the coefficient depends on how the relaxation time changes with energy, and not on its length. The second set of values has scattering in proportion to the density of states, which in doped crystals missed measurements by more, nearly always falling short, and sometimes had the wrong sign.", "The highest power factor is sought among the dopings of 10¹⁷ to 10²¹ per cm³ that give the coefficient the carriers' own sign, and leave the Fermi level within 0.5 eV of the gap.", "Doping only moves the Fermi level in the static crystal's bands, which is crude at 10²¹ per cm³. Phonon drag and polarons are left out, and whether the crystal can be so doped or so heated isn't calculated.", "The remaining notes are on the crystal's structure and ground state.", "The gap in r²SCAN is typically 20 to 30% too narrow, by our tests."], "structure": {"cell": {"a": 6.116, "c": 7.067}, "sites": [["Ba", "1a", 0, 0, 0], ["Ba", "2d", "1/3", "2/3", 0.3766], ["Ca", "1b", 0, 0, 0.5], ["Sn", "2d", "1/3", "2/3", 0.8531], ["O", "6i", 0.1731, 0.8269, 0.6963]], "relaxed_in": "r²SCAN", "starting_structure": "a calculated one from the Alexandria database"}, "values": {"net_doping_per_cm3": [1e+18, 1e+19, 1e+20, 1e+21], "seebeck_coefficient_microvolt_per_K": {"300 K": [481, 286, 116, 30], "600 K": [578, 380, 194, 61], "900 K": [638, 440, 249, 94]}, "seebeck_coefficient_with_scattering_by_density_of_states_microvolt_per_K": {"300 K": [422, 230, 68, -11], "600 K": [511, 314, 129, -2], "900 K": [566, 368, 176, 18]}, "seebeck_coefficient_by_axis_microvolt_per_K": {"a": {"300 K": [481, 286, 116, 35], "600 K": [578, 381, 195, 66], "900 K": [638, 441, 249, 92]}, "c": {"300 K": [479, 284, 118, -2], "600 K": [576, 379, 192, 30], "900 K": [636, 438, 246, 103]}}, "conductivity_over_relaxation_time_1e18_per_ohm_m_s": {"300 K": [0.031, 0.31, 2.8, 16], "600 K": [0.026, 0.26, 2.4, 15], "900 K": [0.021, 0.21, 2.0, 13]}, "conductivity_over_relaxation_time_by_axis_1e18_per_ohm_m_s": {"a": {"300 K": [0.04, 0.4, 3.6, 21], "600 K": [0.033, 0.33, 3.1, 19], "900 K": [0.027, 0.27, 2.5, 17]}, "c": {"300 K": [0.014, 0.14, 1.2, 7.1], "600 K": [0.012, 0.11, 1.1, 5.7], "900 K": [0.0091, 0.091, 0.86, 5.2]}}, "fermi_level_below_the_valence_band_top_eV": {"300 K": [-0.08, -0.02, 0.07, 0.28], "600 K": [-0.22, -0.1, 0.04, 0.26], "900 K": [-0.39, -0.21, -0.02, 0.23]}, "conductivity_mass_in_electron_masses": {"300 K": [0.9, 0.91, 1.0, 1.7], "600 K": [1.1, 1.1, 1.2, 1.9], "900 K": [1.3, 1.4, 1.4, 2.1]}, "seebeck_mass_in_electron_masses": {"300 K": [0.91, 0.91, 0.93, 0.99], "600 K": [0.96, 0.96, 0.99, 1.0], "900 K": [1.0, 1.0, 1.0, 1.1]}, "highest_power_factor_over_relaxation_time_1e10_W_per_m_K2_s": {"300 K": 3.9, "600 K": 9.6, "900 K": 15}, "doping_at_that_power_factor_per_cm3": {"300 K": 7e+19, "600 K": 2e+20, "900 K": 3e+20}, "seebeck_coefficient_at_that_power_factor_microvolt_per_K": {"300 K": 140, "600 K": 152, "900 K": 163}, "gap_of_these_bands_eV": 2.16}, "ground_state": {"method": "r²SCAN", "program": "dft", "energy_above_hull_meV_per_atom": 0, "magnetic_order": "none"}, "notes_on_the_results": {"notes": ["The bands have a gap of 2.16 eV, against a gap of 2.16 eV without spin–orbit coupling.", "Within 0.3 eV of their top, the valence bands have maxima at Γ (one valley)."]}, "run_times": {"this_property": ["r²SCAN+SOC single point with band energies, 3 runs (12 atoms, 4×4×4 k-mesh): from 6 s (bands at 8 k-points) to 30 s (bands at 82 k-points) on 16 vCPUs, summing to 46 s.", "BoltzTraP2, band interpolation and Boltzmann transport (12 atoms, 6 bands, 85 irreducible k-points): 4 s on 4 vCPUs (AMD EPYC).", "BoltzTraP2, band interpolation and search for valleys (12 atoms, 6 bands, 85 irreducible k-points): 3 s on 4 vCPUs (AMD EPYC).", "Together these used 13 vCPU-minutes."]}}